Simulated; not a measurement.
{"formula": "Ba4Ir", "space_group": "Fdd2", "property": "relaxed structure and formation energy", "method": {"name": "r²SCAN", "program": "our DFT code", "known_error": "On alloys and other crystals with few anions or none in our tests, it missed measured formation enthalpies by 0.05 eV per atom and volumes by 1.5% on average. Its competing phases and elements may have used any of our builds. Put on one zero, their energies agreed within 0.13 meV per atom in nine of ten, but about one magnetic run in fifty ended in another state."}, "notes": ["A learned potential took the relaxation's first steps, and DFT finished it. No distortion of lower symmetry was looked for, except any that an order of spins or orbitals brings, so the crystal may be unstable against one.", "The values with spin–orbit coupling rest on a further run, with no atom moved and the spins started along c. All the others leave it out. In our tests on six compounds, our DFT code and VASP differed by 0.01 eV per atom on average in the coupling's effect on the formation energy.", "The hull is built from a list of measured and predicted phases of these elements, in the same method. Most of those were relaxed by a learned potential and then loosely by DFT, which in a few left the potential's cell as it was.", "In our tests the cohesive energies of 22 transition metals missed by 0.4 eV per atom on average, and a compound carries its elements' errors in proportion.", "The states at the Fermi level are averaged over about 0.1 eV.", "A label such as Ba1 counts that element's sites, in the structure's order.", "The formation energy is relative to bcc Ba and fcc Ir.", "r²SCAN can give a metal moments that are too large, or that the real one lacks, and can choose the wrong order."], "caution": "Some of these results are doubtful; see the notes after them.", "structure": {"cell": {"a": 14.856, "b": 15.127, "c": 9.21}, "sites": [["Ba", "16b", 0.1076, 0.0932, 0], ["Ba", "16b", 0.1084, 0.0978, 0.4707], ["Ir", "8a", 0, 0, 0.2148]], "relaxed_in": "r²SCAN", "before_relaxation": {"source": "a calculated one from the Open Quantum Materials Database", "space_group": "Fdd2", "cell": {"a": 14.824, "b": 15.34, "c": 9.132}, "sites": [["Ba", "16b", 0.1139, 0.0855, 0], ["Ba", "16b", 0.1151, 0.0915, 0.4769], ["Ir", "8a", 0, 0, 0.2251]]}}, "values": {"formation_energy_eV_per_atom": -0.203, "energy_above_hull_meV_per_atom": 8, "cohesive_energy_eV_per_atom": 3.26, "band_gap_eV": 0.0, "states_at_fermi_level_per_eV_per_atom": 0.56, "unenhanced_sommerfeld_coefficient_mJ_per_K2_per_mol_of_atoms": 1.33, "density_g_per_cm3": 4.76, "volume_Å3_per_atom": 51.74, "magnetic_order": "ferromagnetic", "kind_of_order_is_decided_in_this_method": false, "net_moment_μB_per_formula_unit": 0.72, "formation_energy_with_spin_orbit_eV_per_atom": -0.178, "band_gap_with_spin_orbit_eV": 0.0, "states_at_fermi_level_with_spin_orbit_per_eV_per_atom": 0.59, "dimensions_of_bonding": 3, "is_polar": true, "nearest_neighbours_Å": {"Ba–Ir": 2.91}, "neighbours": {"Ba1": "1 Ir at 2.91 Å", "Ba2": "2 Ir at 3.12 and 3.22 Å (132° apart)", "Ir": "6 Ba (2 at 2.91, 2 at 3.12 and 2 at 3.22 Å) [octahedron, uneven bonds, angles 86 to 94°]"}, "lowest_mixture_of_other_formulas": [{"formula": "Ba6Ir", "space_group": "Pnma", "share_of_atoms": 0.824, "formation_energy_eV_per_atom": -0.181, "structure_is_from": "Alexandria"}, {"formula": "Ba8Ir7", "space_group": "P-6m2", "share_of_atoms": 0.176, "formation_energy_eV_per_atom": -0.312, "structure_is_from": "our own calculations"}], "energy_above_that_mixture_meV_per_atom": 1}, "notes_on_the_results": {"notes": ["The crystal lies 8 meV per atom above another structure of this formula, one from OQMD in space group Cmmm. That structure has a formation energy of −0.211 eV per atom and 52.9 Å³ per atom, and is listed with 5 atoms in its primitive cell. On its own mesh of k-points, that structure's gap is zero in r²SCAN.", "The magnetic order is undecided, since a rougher run with opposed spins, which are slight within the atomic spheres, ended near or below parallel spins and wasn't followed up."]}, "run_times": {"relaxation_and_ground_state": ["The learned potential PET-MAD, first guess at the structure, which DFT may not use (10 atoms): 15 s on 4 vCPUs (AMD EPYC).", "Our DFT code, r²SCAN single point, 4 runs (10 atoms): from 29 s (4×4×4 k-mesh, light settings) to 3.2 min (3×3×3 k-mesh, spin-polarised) on 4 vCPUs (Intel Xeon), summing to 7.1 min.", "Our DFT code, r²SCAN single point, 5 runs (spin-polarised, light settings): from 55 s to 1.9 min (both of those: 10 atoms, 4×4×4 k-mesh) on 16 vCPUs (Intel Xeon), summing to 6.4 min.", "Our DFT code, r²SCAN relaxation, 6 runs (10 atoms): from 19 s (72 k-points, 2 steps) to 3.5 min (105 k-points, spin-polarised, 6 steps) on 16 vCPUs (Intel Xeon), summing to 7.9 min.", "Our DFT code, r²SCAN single point with band energies (10 atoms, 6×6×6 k-mesh, bands at 95 k-points, spin-polarised): 2.0 min on 16 vCPUs (Intel Xeon).", "Our DFT code, r²SCAN single point with density of states (10 atoms, 32 k-points, 256-point k-mesh for the density of states, spin-polarised): 47 s on 16 vCPUs (Intel Xeon).", "Our DFT code, r²SCAN+SOC single point with density of states (10 atoms, 32 k-points, 256-point k-mesh for the density of states): 1.9 min on 16 vCPUs (Intel Xeon).", "Together these used 5.6 vCPU-hours."]}}